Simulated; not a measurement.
{"formula": "BP", "space_group": "F-43m", "property": "relaxed structure and ground state", "method": {"name": "r²SCAN+rVV10", "program": "dft", "in_general": "The crystal is relaxed with density functional theory in a plane-wave PAW code, using r²SCAN+rVV10, with spin. That is r²SCAN, a meta-GGA functional, with the nonlocal rVV10 term for dispersion forces. DFT starts from a learned potential's guess (PET-MAD or PET-OMat) where that lies near the starting structure, and from the starting structure too where the guess goes far. A few collinear magnetic orders are tried wherever a moment survives, and the relaxation keeps the starting symmetry unless such an order lowers it. All this is at 0 K, for perfectly ordered crystals, without zero-point energy, spin–orbit coupling or a Hubbard U."}, "values": {"volume_Å3_per_atom": 11.63, "density_g_per_cm3": 2.98, "formation_energy_eV_per_atom": -0.495, "cohesive_energy_eV_per_atom": 5.42, "band_gap_eV": 1.38, "least_direct_gap_eV": 3.6, "magnetic_order": "none"}, "structure": {"cell": {"a": 4.531}, "sites": [["B", "4a", 0, 0, 0], ["P", "4c", 0.25, 0.25, 0.25]], "relaxed_in": "r²SCAN+rVV10", "starting_structure": "a measured one from the Crystallography Open Database", "before_relaxation": {"space_group": "F-43m", "cell": {"a": 4.55}, "sites": [["B", "4a", 0, 0, 0], ["P", "4c", 0.25, 0.25, 0.25]]}}, "measured": ["Measured at an unlisted temperature: a = 4.538 Å (Wyckoff, Crystal Structures, volume 1, 1963; COD 9008835). The relaxed volume is 0.5% smaller.", "The calculation began from the structure of COD 1541726 (Nature (London) 179, 1075, 1957)."], "notes_on_the_results": {"notes": ["Relaxed BP: space group F-43m, 2 atoms in the primitive cell, 11.63 Å³ per atom, 2.98 g/cm³", "Neighbours: B has 4 P at 1.96 Å. P has 4 B at 1.96 Å.", "Formation energy: −0.495 eV per atom, from α-rhombohedral B (space group R-3m) and black P (space group Cmce; measured enthalpies start from red P or else from white P, which lies higher).", "Cohesive energy: 5.42 eV per atom, from free atoms. The elements' own are B 6.30, P 3.55.", "Magnetism: no moments survive from a start with parallel spins.", "Band gap (r²SCAN+rVV10): 1.38 eV, indirect, from Γ to a point near k = (0.83, 0, 0). The least direct gap is 3.60 eV, at Γ. Here k is in the reciprocal axes of the conventional cell."]}, "run_times": {"this_calculation": ["r²SCAN+rVV10 single point, 2 runs (2 atoms): 2 s (12×12×12 k-mesh) and 3 s (7×7×7 k-mesh, spin-polarised) on 4 vCPUs (Intel Xeon).", "r²SCAN+rVV10 relaxation (2 atoms, 7×7×7 k-mesh, 4 steps): 3 s on 4 vCPUs (Intel Xeon).", "r²SCAN+rVV10 single point with band energies, 2 runs (2 atoms, 7×7×7 k-mesh): 1 s (bands at 13 k-points) and 2 s (bands at 97 k-points) on 4 vCPUs (Intel Xeon).", "Together these used 44 vCPU-seconds."]}}